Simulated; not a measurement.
{"step": "Ru(C6H6)(chd)* → Ru(cyclo[CCHCHCHCHCH])(chd)* + H*", "abbreviations": {"chd": "1,3-cyclohexadiene, C6H8", "C6H6": "benzene, C6H6"}, "face": "RuAl(110)", "about": "Part of a network of reactions for the thermal atomic layer deposition of RuAl on itself. The slab was cut from the crystal at rev-vdW-DF2's lattice (a = 2.993 Å), and is 6.3 Å thick, with its lowest 50% of atoms held and Al and Ru outermost. In rev-vdW-DF2 its surface energy is 42% above that of the lowest face that was tried, (100), at chemical potentials midway between those of the film's equilibria with its two neighbouring solids. In rev-vdW-DF2's tests of this slab with Cl, CO and an adatom, a finer k-mesh than the energies' moved an energy of adsorption by up to 0.007 eV (0.4%), a wider cell (where the site was the same) by 0.01 eV (0.6%), and more held layers by 0.05 eV (2.7%), where the percentages are of those energies' mean size. The clean slab has no moment in rev-vdW-DF2, but r²SCAN+rVV10 has a magnetic state that is 1 meV an atom lower, which isn't used.", "method": "Plane-wave PAW DFT in our DFT code. rev-vdW-DF2 made the structures and vibrations, from starts that learned potentials proposed, and r²SCAN+rVV10, optB88-vdW and RPBE are single points on those structures. optB88-vdW is close kin to rev-vdW-DF2, so their agreement shows little, and RPBE has no dispersion, so it binds large fragments too weakly. A star marks what is adsorbed. Each fragment is alone in its cell on a clean face, where a film that grows is crowded and rough. Energies are electronic, with no zero-point energy unless they say so. The slab is Al56Ru56, with its lowest 56 atoms held, in a cell of 1.77 nm² by 27.5 Å, with a dipole correction. Its k-mesh is 2×2 shifted for structures and 3×3 shifted for energies, which are extrapolated from a Gaussian smearing of 0.2 eV. Each energy had a search for lower electronic states. rev-vdW-DF2's also tested for a magnet, and the other methods have spin only where it found one. Wavenumbers are with the slab held still, so by the reduced mass the stretch of a bond to one of its atoms is too low, by up to about half where that atom is much the lighter. Reactants and products are each at their lowest found, and apart, from runs that aren't among those timed here. For a metal complex that any cycle doses, a whole silane, H2, O2, O3 and N2O, that is only among the forms in which it lands from the gas. Free molecules and solids were relaxed in rev-vdW-DF2 too, in cells and meshes of their own, and each method has one cutoff for them and the slab. Atoms count as bonded within 1.22 times the sum of their covalent radii plus 0.1 Å, and hollows of different stacking aren't told apart.", "search": "The learned potential PET-MAD began 18 scans and 40 guesses with the bonds half made, and refined the lowest, which it also tried at 24 other places. Another learned potential climbed from 32 copies of the lowest tops. DFT tried 4 of the lowest paths, and a lower one may exist. Moves between sites and conformers are taken to be faster than the step. One calculator jumped between all these structures, which is the likely cause of any warning on its trajectory's energy.", "known_errors": ["Against 15 barriers of small molecules on Ru, Rh, Ir and NiAl, derived from measurements (three are those of functionals that match molecular beams, one of them RPBE), the mean absolute error was 0.41 eV (46% of the mean size) in rev-vdW-DF2, 0.50 (55%) in r²SCAN+rVV10, 0.35 (39%) in optB88-vdW and 0.16 (18%) in RPBE. On average rev-vdW-DF2 put the 7 from the gas 0.56 eV (77%) too low, the 5 splittings on the surface 0.29 eV (31%) too low and the 3 recombinations 0.28 eV (22%) too high. In rev-vdW-DF2, 29 differences between them of over 0.2 eV (0.87 on average) were 58% off, and 86% had the right sign. So rev-vdW-DF2 missed our pass mark (0.2 eV and 25%, with differences under 50% off and 85% right in sign). RPBE met it. Trends between faces are barely tested. No measured case had a halogen, a precursor or a large ligand, or was on Mo or a silicide.", "In all 26 whole reactions that were checked against tabulated enthalpies (of metal halides, carbonyls and RuO₄), all four methods put the way from the gaseous precursor to the film too far uphill, by a mean 1.6 to 1.9 eV a molecule (47% to 57% of the mean size). Their spread doesn't show this error, and how it's shared among the steps is unknown.", "A random 162 steps were searched again on PET-MAD alone, about three times as hard and from another seed. In rev-vdW-DF2 its top was over 0.1 eV lower (about 14% of a typical barrier) in 24, and that much higher in 11. Only 10 of the lower ones were converged saddles that lead to the products, and those were at most 0.5 eV lower.", "As a test of the program alone, VASP made r²SCAN+rVV10 single points on the same structures for 1099 steps of smaller fragments without spin. Its barriers differed from our DFT code's by a mean 0.004 eV (0.6% of their mean size), and by at most 0.03."], "outcome": "The top is a saddle that was converged on DFT's forces, with a negative curvature along its mode. DFT relaxations from its two sides gave the structures before and after it. Those could stop at 0.05 eV/Å, so either may be a shelf and no true minimum.", "top_above_the_reactants_eV": {"rev-vdW-DF2": 0.26, "r²SCAN+rVV10": 0.2, "optB88-vdW": 0.26, "RPBE": 0.43, "range": "0.23 eV, 80% of their mean size (0.06 eV without RPBE)"}, "top_above_the_free_molecule_eV": {"rev-vdW-DF2": -0.85, "r²SCAN+rVV10": -1.07, "optB88-vdW": -0.83, "RPBE": 0.82, "range": "1.89 eV, 212% of their mean size (0.24 eV without RPBE)", "signs": "differ, but only by RPBE's"}, "reaction_energy_eV": {"rev-vdW-DF2": -2.45, "r²SCAN+rVV10": -2.77, "optB88-vdW": -2.34, "RPBE": -1.54, "range": "1.23 eV, 54% of their mean size (0.43 eV without RPBE)", "signs": "agree"}, "rates": {"about": "By transition-state theory, at kT/h over the highest in free energy of the top and the two sides, with no tunnelling, diffusion or count of equivalent paths. Where two fragments meet, a constant is per site, and is to be multiplied by both coverages. The adsorbate's atoms vibrate harmonically on a rigid slab, with imaginary modes and those under 50 cm⁻¹ raised to that, which understates the entropy of what is loosely bound.", "°C": [200, 300, 400], "forward": {"rev-vdW-DF2_zero_point_change_to_the_top_eV": -0.19, "rev-vdW-DF2_prefactor_over_the_top_at_300_°C_per_s": "1.4e+12", "log10_rate_constant_per_s": {"rev-vdW-DF2": [11.3, 11.4, 11.6], "r²SCAN+rVV10": [12.0, 12.0, 12.1], "optB88-vdW": [11.3, 11.5, 11.6], "RPBE": [9.5, 10.0, 10.3], "range": [2.5, 2.0, 1.8], "range_without_RPBE": [0.7, 0.6, 0.5]}}, "backward": {"rev-vdW-DF2_zero_point_change_to_the_top_eV": -0.04, "rev-vdW-DF2_prefactor_over_the_top_at_300_°C_per_s": "1.6e+13", "log10_rate_constant_per_s": {"rev-vdW-DF2": [-15.3, -10.3, -6.8], "r²SCAN+rVV10": [-18.0, -12.5, -8.7], "optB88-vdW": [-14.1, -9.3, -5.9], "RPBE": [-7.4, -3.8, -1.3], "range": [10.6, 8.7, 7.4], "range_without_RPBE": [3.9, 3.2, 2.8]}}, "from_the_gas": {"about": "Of an ideal gas that is trapped at every collision, and then either leaves or takes this step, on 15 sites a nm².", "collisions_per_site_and_s_at_10_Pa": [5000.0, 4600.0, 4200.0], "log10_chance_per_collision": {"rev-vdW-DF2": [0.0, 0.0, 0.0], "r²SCAN+rVV10": [0.0, 0.0, 0.0], "optB88-vdW": [0.0, 0.0, 0.0], "RPBE": [-12.4, -11.1, -10.2], "range": [12.4, 11.1, 10.2], "range_without_RPBE": [0.0, 0.0, 0.0]}}}, "in_rev-vdW-DF2": {"apart": {"Ru(C6H6)(chd)*": "C to 1 Ru (×4)", "Ru(cyclo[CCHCHCHCHCH])(chd)*": "Ru to 1 Al and 2 Ru; C to 1 Al; C to 1 Ru (×4); C to 1 Al and 1 Ru", "H*": "H to 2 Ru"}, "along_the_path": {"before": {"eV_against_the_top_on_the_structures_mesh": -0.15, "parting_C16–H17_Å": 1.18, "bonded": "C to 1 Ru; H to 1 Ru"}, "top": {"eV_against_the_top_on_the_structures_mesh": 0.0, "parting_C16–H17_Å": 1.53, "bonded": "H to 1 Ru (×3); C to 1 Ru"}, "after": {"eV_against_the_top_on_the_structures_mesh": -0.68, "parting_C16–H17_Å": 2.64, "bonded": "H to 1 Ru (×2); C to 1 Ru (×2); H to 2 Ru"}}, "at_the_top": {"bonds_to_the_slab_Å": {"H10–Ru(s)": [1.99], "C16–Ru(s)": [2.13], "H17–Ru(s)": [1.68], "H19–Ru(s)": [1.98]}, "own_bonds_Å": {"Ru1–C2": 2.14, "Ru1–C4": 2.14, "C2–C4": 1.43, "Ru1–C6": 2.18, "C4–C6": 1.44, "C6–C8": 1.51, "C8–H10": 1.15, "C8–C11": 1.53, "Ru1–C14": 2.17, "C2–C14": 1.44, "C11–C14": 1.52, "Ru1–C16": 2.29, "Ru1–C18": 2.19, "C16–C18": 1.45, "Ru1–C20": 2.26, "C18–C20": 1.42, "Ru1–C22": 2.26, "C20–C22": 1.42, "Ru1–C24": 2.24, "C22–C24": 1.42, "Ru1–C26": 2.23, "C16–C26": 1.43, "C24–C26": 1.42}, "bader_charge_e": -0.24, "bader_charges_e": {"Ru1": 0.63, "C2": -0.11, "C4": -0.11, "C6": -0.12, "C8": 0.04, "C11": 0.06, "C14": -0.11, "C16": -0.21, "C18": -0.15, "C20": -0.06, "C22": -0.06, "C24": -0.08, "C26": -0.08}, "work_function_eV": {"clean": 4.91, "with_it": 4.19}, "d_band_centre_of_the_bonded_atoms_when_clean_eV": -0.83, "largest_move_of_a_slab_atom_Å": 0.15, "wavenumbers_cm-1": "729i 25 34 50 77 92 116 134 166 181 201 235 310 341 364 369 384 407 429 451 518 523 555 595 602 621 627 782 798 808 822 834 845 852 862 877 894 911 916 948 972 976 983 994 1012 1049 1053 1055 1095 1120 1123 1161 1191 1225 1233 1272 1298 1330 1332 1369 1370 1390 1405 1411 1435 1453 1460 1693 2409 2564 2895 2924 2935 2972 3024 3067 3070 3080 3083 3089 3100", "structure_Å": "Ru1 0.00 0.00 4.02; C2 -1.16 0.87 5.59; H3 -0.94 0.65 6.64; C4 -0.47 1.90 4.88; H5 0.29 2.52 5.36; C6 -0.78 1.97 3.48; H7 -0.14 2.62 2.87; C8 -2.21 1.85 3.01; H9 -2.72 2.83 3.03; H10 -2.17 1.53 1.91; C11 -2.97 0.77 3.78; H12 -3.39 0.02 3.09; H13 -3.83 1.21 4.32; C14 -2.04 0.08 4.77; H15 -2.44 -0.83 5.21; C16 0.56 -1.20 2.16; H17 -0.71 -0.72 1.46; C18 1.59 -0.26 2.53; H19 1.83 0.64 1.88; C20 2.23 -0.27 3.80; H21 3.03 0.44 4.01; C22 1.77 -1.17 4.80; H23 2.22 -1.15 5.79; C24 0.72 -2.07 4.49; H25 0.33 -2.74 5.26; C26 0.11 -2.07 3.20; H27 -0.73 -2.73 3.01; Ru(s) -2.48 2.04 0.01; Ru(s) 0.01 -1.42 0.11; Ru(s) 2.42 0.28 0.03"}}, "notes": ["Ru(C6H6)(chd)* is taken as it lands from the gas, with no full bond from its Ru to the slab. A form with one may be much lower, and may be the one in which it lands on another face.", "Whatever has over nine atoms other than H is in a wider cell than the rest. Each energy is taken against its own cell's clean slab.", "In RPBE the reactant lies above the free molecule at this structure, so that method's rates here mean little."], "doubts": ["Some of these results are doubtful; see the notes after them."], "notes_on_the_results": {"doubts": ["Ru(cyclo[CCHCHCHCHCH])(chd)* has a ring that lies on the slab, and holds its Ru by only one carbon, so it's well on the way to splitting."]}, "run_times": ["a search for a fragment's poses with the learned potential PET-MAD (139 atoms): 1,033 s on 16 vCPUs (AMD EPYC).", "a search for a step's saddles with the learned potential PET-MAD (139 atoms): 2,300 s on 16 vCPUs (AMD EPYC).", "rev-vdW-DF2 search for a saddle and its ends in our DFT code, with the learned potential PET-MAD choosing the steps, 2 runs (139 atoms): 1,088 to 4,643 s each on 16 vCPUs (Intel Xeon).", "rev-vdW-DF2 relaxation of a slab in our DFT code (112 atoms): 59 s on 16 vCPUs (Intel Xeon).", "rev-vdW-DF2 single point on a slab in our DFT code, with a search for lower electronic states, 3 runs (112 to 139 atoms): 66 to 598 s each on 16 vCPUs (AMD EPYC, Intel Xeon).", "r²SCAN+rVV10 single point on a slab in our DFT code, with a search for lower electronic states, 2 runs (112 to 139 atoms): 235 to 292 s each on 16 vCPUs (AMD EPYC).", "optB88-vdW single point on a slab in our DFT code, with a search for lower electronic states, 2 runs (112 to 139 atoms): 93 to 145 s each on 16 vCPUs (AMD EPYC, Intel Xeon).", "RPBE single point on a slab in our DFT code, with a search for lower electronic states, 2 runs (112 to 139 atoms): 78 to 84 s each on 16 vCPUs (AMD EPYC, Intel Xeon).", "searches for saddles and their ends with a learned potential, and not DFT (139 atoms): 37 s on one shared H100.", "rev-vdW-DF2 force constants of an adsorbate by finite differences in our DFT code, 5 runs (139 atoms): 867 to 2,672 s each on 16 vCPUs (AMD EPYC, Intel Xeon)."]}